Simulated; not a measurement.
{"material": "amorphous Si₀.₈Sm₀.₂O₁.₉ on 4H-SiC", "family": "amorphous insulators on GaN and silicon carbide", "design": {"channel": "4H-SiC", "host": "Si", "guest": "Sm", "share": 0.2, "nitrogen": 0}, "what": "one periodic stack of amorphous Si₀.₈Sm₀.₂O₁.₉ and 4H-SiC(0001), with two interfaces", "formula": "Sm8C120H24O88Si152", "method": "Quenched from the melt with the learned potential PET-MAD, and partly relaxed in r²SCAN (our DFT code) with the channel's inner planes held. The barriers use this stack's line-up, HSE06 edges for the channel, and dielectric-dependent PBE0 edges for the vibrating glass. The channel is two mirrored halves, whose backs are capped with hydrogen and face each other across a gap.", "check_against_measurements": {"summary": "Barriers for holes were compared with 18 photoemission values from three groups, mostly of simple oxides on GaN. A change of insulator within one group's values was 0.63 eV off, against 1.03 eV for predicting no change, but among the metal oxides alone it was hardly better than predicting no change. Barriers for electrons failed the same check (1.6 eV off, no better than no change), and oxynitrides, the interface's own dipole and the other properties are unchecked.", "properties": {"barrier for holes": {"bar": "missed, with an error in a change of 0.63 eV, where 0.5 was allowed and predicting no change gives 1.03", "least_change_taken_as_resolved": "0.65 eV"}}, "failed": {"barrier for electrons": "an error in a change of 1.63 eV, against a bar of 0.50 and 1.60 for predicting no change"}}, "known_limit": "Against 12 measured cases on GaN and SiC, ten of this method's conduction edges were within about 0.8 eV, as often high as low. MgO's was about 3 eV too low, and that of an oxide of Al and Ti 1.5 eV too high. So a change in the barrier for electrons between insulators was no better than predicting none. Where our DFT code holds a lanthanide's 4f shell in the core, it uses pslibrary's PAW files with an added f projector. That projector was set by agreement with VASP, so a repeat in VASP isn't wholly independent.", "caveats": ["The learned potential treated Sm as Y. DFT has Sm with its 4f shell in the core, so the edges leave out any 4f levels.", "By our own rule, a cell is partly crystallised if its cations' strongest Bragg peak is over half a perfect crystal's. Glassy ones have 0.15 to 0.4 of it, and some lie between.", "The hybrid's gaps of these glasses can miss those of real films by about 2 eV either way. Silica's is 9.9 eV against a measured 8.9 (Afanas'ev and Stesmans, 2000), and MgO's barriers on GaN are 2.3 eV for holes and 0.1 for electrons, against a measured 1.2 and 2.8 (Supardan and colleagues, 2019)."], "against_photoemission": "This very pair wasn't compared. In the check's SiO₂ on 4H-SiC, the insulator's conduction edge over the channel's valence edge is 0.13 eV above one group's measured value, and the barrier for holes is 0.88 eV above one group's measured value. This design may miss by another amount.", "quench_ps": 13.8, "partly_crystallised": false, "strongest_bragg_peak_of_the_cations": 0.152, "barriers_ev": {"electrons": 1.75, "holes": 3.304}, "r2scan_gap_at_one_k_point_ev": 2.786, "largest_force_left_ev_angstrom": 0.107, "structure_from_learned_potential": {"lattice_angstrom": [[9.228, 5.328, 0.0], [-9.228, 5.328, 0.0], [0.0, 0.0, 47.524]], "sites_fractional": [["Si", 0.9996, 0.5074, 0.5783], ["Si", 0.1595, 0.8316, 0.5766], ["Si", 0.9974, 0.0071, 0.5782], ["Si", 0.1719, 0.3376, 0.5757], ["Si", 0.3342, 0.672, 0.5747], ["Si", 0.3357, 0.1658, 0.5754], ["Si", 0.4984, 0.4984, 0.5757], ["Si", 0.6648, 0.8339, 0.5754], ["Si", 0.4936, 0.0007, 0.5776], ["Si", 0.6683, 0.3355, 0.5753], ["Si", 0.8273, 0.664, 0.5763], ["Si", 0.8326, 0.1695, 0.5765], ["C", 0.1647, 0.6683, 0.5632], ["C", 0.3281, 0.9964, 0.563], ["C", 0.167, 0.1676, 0.5638], ["C", 0.3352, 0.5041, 0.5627], ["C", 0.5006, 0.8386, 0.5631], ["C", 0.5, 0.3342, 0.5624], ["C", 0.6625, 0.666, 0.563], ["C", 0.8323, 0.0025, 0.5634], ["C", 0.664, 0.1653, 0.5639], ["C", 0.8351, 0.502, 0.5627], ["C", 0.9951, 0.837, 0.5647], ["C", 0.0019, 0.3387, 0.565], ["Si", 0.1657, 0.6667, 0.5236], ["Si", 0.3323, 0.9989, 0.5235], ["Si", 0.1663, 0.1662, 0.5238], ["Si", 0.3338, 0.5006, 0.5232], ["Si", 0.5003, 0.8349, 0.5235], ["Si", 0.5001, 0.3337, 0.5232], ["Si", 0.6658, 0.6661, 0.5234], ["Si", 0.8333, 0.0004, 0.5237], ["Si", 0.6659, 0.1658, 0.5239], ["Si", 0.8342, 0.5004, 0.5235], ["Si", 0.9992, 0.8345, 0.5243], ["Si", 0.0002, 0.3349, 0.5242], ["C", 0.1667, 0.5, 0.5105], ["C", 0.3333, 0.8333, 0.5105], ["C", 0.1667, 1.0, 0.5105], ["C", 0.3333, 0.3333, 0.5105], ["C", 0.5, 0.6667, 0.5105], ["C", 0.5, 0.1667, 0.5105], ["C", 0.6667, 0.5, 0.5105], ["C", 0.8333, 0.8333, 0.5105], ["C", 0.6667, 1.0, 0.5105], ["C", 0.8333, 0.3333, 0.5105], ["C", 0.0, 0.6667, 0.5105], ["C", 0.0, 0.1667, 0.5105], ["Si", 0.1667, 0.5, 0.4707], ["Si", 0.3333, 0.8333, 0.4707], ["Si", 0.1667, 1.0, 0.4707], ["Si", 0.3333, 0.3333, 0.4707], ["Si", 0.5, 0.6667, 0.4707], ["Si", 0.5, 0.1667, 0.4707], ["Si", 0.6667, 0.5, 0.4707], ["Si", 0.8333, 0.8333, 0.4707], ["Si", 0.6667, 1.0, 0.4707], ["Si", 0.8333, 0.3333, 0.4707], ["Si", 0.0, 0.6667, 0.4707], ["Si", 0.0, 0.1667, 0.4707], ["C", 0.1667, 0.6667, 0.4574], ["C", 0.3333, 0.0, 0.4574], ["C", 0.1667, 0.1667, 0.4574], ["C", 0.3333, 0.5, 0.4574], ["C", 0.5, 0.8333, 0.4574], ["C", 0.5, 0.3333, 0.4574], ["C", 0.6667, 0.6667, 0.4574], ["C", 0.8333, 0.0, 0.4574], ["C", 0.6667, 0.1667, 0.4574], ["C", 0.8333, 0.5, 0.4574], ["C", 0.0, 0.8333, 0.4574], ["C", 0.0, 0.3333, 0.4574], ["Si", 0.1667, 0.6667, 0.4177], ["Si", 0.3333, 0.0, 0.4177], ["Si", 0.1667, 0.1667, 0.4177], ["Si", 0.3333, 0.5, 0.4177], ["Si", 0.5, 0.8333, 0.4177], ["Si", 0.5, 0.3333, 0.4177], ["Si", 0.6667, 0.6667, 0.4177], ["Si", 0.8333, 0.0, 0.4177], ["Si", 0.6667, 0.1667, 0.4177], ["Si", 0.8333, 0.5, 0.4177], ["Si", 0.0, 0.8333, 0.4177], ["Si", 0.0, 0.3333, 0.4177], ["C", 1.0, 0.5, 0.4046], ["C", 0.1667, 0.8333, 0.4046], ["C", 0.0, 0.0, 0.4046], ["C", 0.1667, 0.3333, 0.4046], ["C", 0.3333, 0.6667, 0.4046], ["C", 0.3333, 0.1667, 0.4046], ["C", 0.5, 0.5, 0.4046], ["C", 0.6667, 0.8333, 0.4046], ["C", 0.5, 1.0, 0.4046], ["C", 0.6667, 0.3333, 0.4046], ["C", 0.8333, 0.6667, 0.4046], ["C", 0.8333, 0.1667, 0.4046], ["Si", 1.0, 0.5, 0.3647], ["Si", 0.1667, 0.8333, 0.3647], ["Si", 0.0, 0.0, 0.3647], ["Si", 0.1667, 0.3333, 0.3647], ["Si", 0.3333, 0.6667, 0.3647], ["Si", 0.3333, 0.1667, 0.3647], ["Si", 0.5, 0.5, 0.3647], ["Si", 0.6667, 0.8333, 0.3647], ["Si", 0.5, 1.0, 0.3647], ["Si", 0.6667, 0.3333, 0.3647], ["Si", 0.8333, 0.6667, 0.3647], ["Si", 0.8333, 0.1667, 0.3647], ["C", 0.1667, 0.6667, 0.3514], ["C", 0.3333, 0.0, 0.3514], ["C", 0.1667, 0.1667, 0.3514], ["C", 0.3333, 0.5, 0.3514], ["C", 0.5, 0.8333, 0.3514], ["C", 0.5, 0.3333, 0.3514], ["C", 0.6667, 0.6667, 0.3514], ["C", 0.8333, 0.0, 0.3514], ["C", 0.6667, 0.1667, 0.3514], ["C", 0.8333, 0.5, 0.3514], ["C", 0.0, 0.8333, 0.3514], ["C", 0.0, 0.3333, 0.3514], ["H", 0.1667, 0.6667, 0.3289], ["H", 0.3333, 0.0, 0.3289], ["H", 0.1667, 0.1667, 0.3289], ["H", 0.3333, 0.5, 0.3289], ["H", 0.5, 0.8333, 0.3289], ["H", 0.5, 0.3333, 0.3289], ["H", 0.6667, 0.6667, 0.3289], ["H", 0.8333, 0.0, 0.3289], ["H", 0.6667, 0.1667, 0.3289], ["H", 0.8333, 0.5, 0.3289], ["H", 0.0, 0.8333, 0.3289], ["H", 0.0, 0.3333, 0.3289], ["Si", 0.005, 0.5003, 0.0035], ["Si", 0.1632, 0.8282, 0.9983], ["Si", 1.0, 0.0019, 0.0004], ["Si", 0.1646, 0.331, 0.0021], ["Si", 0.3348, 0.6667, 0.9999], ["Si", 0.3274, 0.1653, 0.0012], ["Si", 0.4905, 0.4965, 0.9981], ["Si", 0.6685, 0.8417, 0.9979], ["Si", 0.4992, 0.0038, 0.9991], ["Si", 0.6574, 0.3279, 0.999], ["Si", 0.8393, 0.6656, 0.9975], ["Si", 0.8358, 0.1776, 0.9995], ["C", 0.1709, 0.6704, 0.0144], ["C", 0.33, 0.9979, 0.0122], ["C", 0.1641, 0.1654, 0.0154], ["C", 0.3312, 0.5004, 0.0138], ["C", 0.5003, 0.8363, 0.0122], ["C", 0.4959, 0.3342, 0.0128], ["C", 0.6666, 0.6672, 0.0092], ["C", 0.8338, 0.0054, 0.0122], ["C", 0.6646, 0.167, 0.0132], ["C", 0.8298, 0.496, 0.0124], ["C", 0.9994, 0.8332, 0.0125], ["C", 0.0012, 0.3335, 0.0151], ["Si", 0.1683, 0.6682, 0.0534], ["Si", 0.3323, 0.9989, 0.0525], ["Si", 0.1662, 0.1662, 0.0539], ["Si", 0.3331, 0.5002, 0.0532], ["Si", 0.5002, 0.8342, 0.0524], ["Si", 0.4994, 0.334, 0.0527], ["Si", 0.6669, 0.6668, 0.0514], ["Si", 0.8332, 0.001, 0.0524], ["Si", 0.6663, 0.1666, 0.0528], ["Si", 0.8318, 0.4991, 0.0526], ["Si", 0.0, 0.8331, 0.0525], ["Si", 0.0001, 0.3328, 0.0539], ["C", 0.1667, 0.5, 0.0661], ["C", 0.3333, 0.8333, 0.0661], ["C", 0.1667, 1.0, 0.0661], ["C", 0.3333, 0.3333, 0.0661], ["C", 0.5, 0.6667, 0.0661], ["C", 0.5, 0.1667, 0.0661], ["C", 0.6667, 0.5, 0.0661], ["C", 0.8333, 0.8333, 0.0661], ["C", 0.6667, 1.0, 0.0661], ["C", 0.8333, 0.3333, 0.0661], ["C", 0.0, 0.6667, 0.0661], ["C", 0.0, 0.1667, 0.0661], ["Si", 0.1667, 0.5, 0.106], ["Si", 0.3333, 0.8333, 0.106], ["Si", 0.1667, 1.0, 0.106], ["Si", 0.3333, 0.3333, 0.106], ["Si", 0.5, 0.6667, 0.106], ["Si", 0.5, 0.1667, 0.106], ["Si", 0.6667, 0.5, 0.106], ["Si", 0.8333, 0.8333, 0.106], ["Si", 0.6667, 1.0, 0.106], ["Si", 0.8333, 0.3333, 0.106], ["Si", 0.0, 0.6667, 0.106], ["Si", 0.0, 0.1667, 0.106], ["C", 0.1667, 0.6667, 0.1192], ["C", 0.3333, 0.0, 0.1192], ["C", 0.1667, 0.1667, 0.1192], ["C", 0.3333, 0.5, 0.1192], ["C", 0.5, 0.8333, 0.1192], ["C", 0.5, 0.3333, 0.1192], ["C", 0.6667, 0.6667, 0.1192], ["C", 0.8333, 0.0, 0.1192], ["C", 0.6667, 0.1667, 0.1192], ["C", 0.8333, 0.5, 0.1192], ["C", 0.0, 0.8333, 0.1192], ["C", 0.0, 0.3333, 0.1192], ["Si", 0.1667, 0.6667, 0.159], ["Si", 0.3333, 0.0, 0.159], ["Si", 0.1667, 0.1667, 0.159], ["Si", 0.3333, 0.5, 0.159], ["Si", 0.5, 0.8333, 0.159], ["Si", 0.5, 0.3333, 0.159], ["Si", 0.6667, 0.6667, 0.159], ["Si", 0.8333, 0.0, 0.159], ["Si", 0.6667, 0.1667, 0.159], ["Si", 0.8333, 0.5, 0.159], ["Si", 0.0, 0.8333, 0.159], ["Si", 0.0, 0.3333, 0.159], ["C", 1.0, 0.5, 0.1721], ["C", 0.1667, 0.8333, 0.1721], ["C", 0.0, 0.0, 0.1721], ["C", 0.1667, 0.3333, 0.1721], ["C", 0.3333, 0.6667, 0.1721], ["C", 0.3333, 0.1667, 0.1721], ["C", 0.5, 0.5, 0.1721], ["C", 0.6667, 0.8333, 0.1721], ["C", 0.5, 1.0, 0.1721], ["C", 0.6667, 0.3333, 0.1721], ["C", 0.8333, 0.6667, 0.1721], ["C", 0.8333, 0.1667, 0.1721], ["Si", 1.0, 0.5, 0.2119], ["Si", 0.1667, 0.8333, 0.2119], ["Si", 0.0, 0.0, 0.2119], ["Si", 0.1667, 0.3333, 0.2119], ["Si", 0.3333, 0.6667, 0.2119], ["Si", 0.3333, 0.1667, 0.2119], ["Si", 0.5, 0.5, 0.2119], ["Si", 0.6667, 0.8333, 0.2119], ["Si", 0.5, 1.0, 0.2119], ["Si", 0.6667, 0.3333, 0.2119], ["Si", 0.8333, 0.6667, 0.2119], ["Si", 0.8333, 0.1667, 0.2119], ["C", 0.1667, 0.6667, 0.2252], ["C", 0.3333, 0.0, 0.2252], ["C", 0.1667, 0.1667, 0.2252], ["C", 0.3333, 0.5, 0.2252], ["C", 0.5, 0.8333, 0.2252], ["C", 0.5, 0.3333, 0.2252], ["C", 0.6667, 0.6667, 0.2252], ["C", 0.8333, 0.0, 0.2252], ["C", 0.6667, 0.1667, 0.2252], ["C", 0.8333, 0.5, 0.2252], ["C", 0.0, 0.8333, 0.2252], ["C", 0.0, 0.3333, 0.2252], ["H", 0.1667, 0.6667, 0.2477], ["H", 0.3333, 0.0, 0.2477], ["H", 0.1667, 0.1667, 0.2477], ["H", 0.3333, 0.5, 0.2477], ["H", 0.5, 0.8333, 0.2477], ["H", 0.5, 0.3333, 0.2477], ["H", 0.6667, 0.6667, 0.2477], ["H", 0.8333, 0.0, 0.2477], ["H", 0.6667, 0.1667, 0.2477], ["H", 0.8333, 0.5, 0.2477], ["H", 0.0, 0.8333, 0.2477], ["H", 0.0, 0.3333, 0.2477], ["O", 0.1333, 0.916, 0.8431], ["O", 0.7988, 0.7001, 0.7035], ["O", 0.7268, 0.7303, 0.6552], ["O", 0.3422, 0.6859, 0.6084], ["Si", 0.0734, 0.6819, 0.6337], ["O", 0.0962, 0.5601, 0.8208], ["O", 0.0416, 0.9652, 0.7399], ["O", 0.4837, 0.4594, 0.766], ["Si", 0.067, 0.0632, 0.7671], ["O", 0.469, 0.9996, 0.6121], ["O", 0.0193, 0.0246, 0.9661], ["O", 0.827, 0.3703, 0.737], ["O", 0.6761, 0.873, 0.9644], ["O", 0.1988, 0.3436, 0.6096], ["Si", 0.3842, 0.5019, 0.8235], ["Sm", 0.8676, 0.9567, 0.7183], ["Sm", 0.6097, 0.5111, 0.7241], ["Si", 0.6677, 0.8375, 0.6432], ["Si", 0.995, 0.6161, 0.9501], ["Si", 0.8289, 0.6749, 0.8572], ["Si", 0.3247, 0.477, 0.7144], ["O", 0.0061, 0.2925, 0.8399], ["Si", 0.4002, 0.0782, 0.6324], ["O", 0.1946, 0.4524, 0.6933], ["Si", 0.562, 0.1653, 0.9423], ["O", 0.4085, 0.1253, 0.7053], ["O", 0.3529, 0.6637, 0.9653], ["O", 0.971, 0.6927, 0.8728], ["O", 0.1453, 0.9385, 0.8996], ["O", 0.5503, 0.2561, 0.81], ["O", 0.0415, 0.5667, 0.7653], ["O", 0.824, 0.0437, 0.8129], ["O", 0.4974, 0.0216, 0.9645], ["Si", 0.3489, 0.6839, 0.6422], ["O", 0.7035, 0.5093, 0.8531], ["Si", 0.548, 0.184, 0.6872], ["O", 0.781, 0.0431, 0.866], ["O", 0.704, 0.199, 0.9234], ["O", 0.4487, 0.4006, 0.8317], ["Si", 0.8691, 0.4846, 0.7629], ["O", 0.556, 0.6712, 0.9272], ["O", 0.7732, 0.5628, 0.7593], ["Si", 0.0433, 0.3097, 0.6848], ["O", 0.2291, 0.2007, 0.766], ["O", 0.2066, 0.69, 0.6526], ["Si", 0.635, 0.8471, 0.9308], ["O", 0.7863, 0.7916, 0.8688], ["O", 0.1116, 0.7882, 0.7948], ["O", 0.8586, 0.4673, 0.9346], ["O", 0.6729, 0.1497, 0.7], ["O", 0.9895, 0.0343, 0.613], ["O", 0.2522, 0.4496, 0.7461], ["O", 0.4374, 0.1235, 0.9197], ["Sm", 0.2252, 0.122, 0.6849], ["Si", 0.8426, 0.9518, 0.8827], ["O", 0.8785, 0.6646, 0.9641], ["Si", 0.7911, 0.3211, 0.7052], ["O", 0.7904, 0.9274, 0.9146], ["O", 0.0884, 0.5014, 0.8771], ["O", 0.7907, 0.9989, 0.6531], ["Si", 0.3328, 0.4007, 0.6317], ["Si", 0.1168, 0.4667, 0.8459], ["O", 0.6962, 0.133, 0.7799], ["O", 0.9467, 0.6737, 0.6565], ["O", 0.1603, 0.3106, 0.9678], ["O", 0.542, 0.1885, 0.6532], ["Si", 0.404, 0.5751, 0.9435], ["O", 0.8079, 0.4038, 0.7933], ["O", 0.3031, 0.1626, 0.9671], ["O", 0.1145, 0.6406, 0.9234], ["Si", 0.1355, 0.8341, 0.8725], ["O", 0.1755, 0.184, 0.9215], ["Si", 0.1233, 0.4999, 0.9102], ["O", 0.2722, 0.8181, 0.8775], ["Si", 0.7841, 0.0425, 0.78], ["Si", 0.8787, 0.7645, 0.6735], ["O", 0.2784, 0.5158, 0.9192], ["Si", 0.1673, 0.1004, 0.8928], ["Sm", 0.4746, 0.6983, 0.7673], ["O", 0.6745, 0.3733, 0.6926], ["O", 0.3808, 0.3643, 0.7086], ["Sm", 0.6743, 0.4774, 0.6379], ["O", 0.0374, 0.9829, 0.797], ["O", 0.8448, 0.1736, 0.6109], ["O", 0.4505, 0.4803, 0.9642], ["O", 0.4768, 0.6321, 0.7195], ["O", 0.3016, 0.194, 0.873], ["O", 0.6206, 0.3, 0.9653], ["O", 0.8473, 0.2207, 0.9665], ["Si", 0.1636, 0.17, 0.9546], ["O", 0.1395, 0.8152, 0.6111], ["O", 0.0362, 0.2438, 0.6532], ["Sm", 0.5084, 0.2759, 0.8582], ["O", 0.3441, 0.5347, 0.6494], ["O", 0.486, 0.4796, 0.6114], ["O", 0.3444, 0.296, 0.6535], ["O", 0.5253, 0.6421, 0.8093], ["O", 0.6716, 0.3375, 0.6088], ["O", 0.9279, 0.3691, 0.6853], ["Sm", 0.6507, 0.5121, 0.8044], ["Si", 0.3058, 0.3722, 0.769], ["O", 0.2661, 0.4231, 0.7979], ["O", 0.15, 0.7968, 0.9639], ["O", 0.3536, 0.1623, 0.6092], ["O", 0.0138, 0.0575, 0.8779], ["O", 0.9874, 0.9324, 0.6792], ["O", 0.731, 0.2084, 0.8347], ["O", 0.0001, 0.3402, 0.9207], ["O", 0.9416, 0.1139, 0.7633], ["O", 0.8732, 0.7245, 0.8228], ["O", 0.5091, 0.8036, 0.6543], ["Si", 0.0404, 0.8557, 0.8147], ["O", 0.0057, 0.535, 0.6134], ["Si", 0.922, 0.1151, 0.6325], ["Si", 0.1467, 0.658, 0.7921], ["Si", 0.8459, 0.1497, 0.8397], ["O", 0.8064, 0.6436, 0.6095], ["O", 0.5227, 0.8899, 0.9192], ["O", 0.2882, 0.5176, 0.8473], ["Sm", 0.3215, 0.8802, 0.923], ["Si", 0.8576, 0.314, 0.9377], ["O", 0.2728, 0.9966, 0.6543], ["Si", 0.6883, 0.2397, 0.8037], ["O", 0.6917, 0.896, 0.7613], ["O", 0.6626, 0.8297, 0.6096], ["O", 0.0115, 0.1774, 0.705], ["O", 0.034, 0.5135, 0.9703], ["O", 0.311, 0.7249, 0.7829]]}, "structure_after_r2scan": {"lattice_angstrom": [[9.228, 5.328, 0.0], [-9.228, 5.328, 0.0], [0.0, 0.0, 47.524]], "sites_fractional": [["Si", 0.0007, 0.505, 0.578], ["Si", 0.1604, 0.8295, 0.5765], ["Si", 0.9982, 0.0037, 0.5781], ["Si", 0.1733, 0.335, 0.5762], ["Si", 0.3348, 0.6696, 0.5748], ["Si", 0.337, 0.1641, 0.5755], ["Si", 0.4992, 0.4983, 0.5753], ["Si", 0.6657, 0.8321, 0.5755], ["Si", 0.4951, 0.9981, 0.5768], ["Si", 0.6689, 0.333, 0.5754], ["Si", 0.8268, 0.661, 0.577], ["Si", 0.8348, 0.168, 0.577], ["C", 0.1661, 0.6669, 0.5631], ["C", 0.329, 0.9952, 0.5629], ["C", 0.1679, 0.1654, 0.564], ["C", 0.3347, 0.5019, 0.5627], ["C", 0.5011, 0.8358, 0.5631], ["C", 0.5006, 0.3331, 0.5626], ["C", 0.6639, 0.6654, 0.5629], ["C", 0.8329, 0.0009, 0.5636], ["C", 0.666, 0.1636, 0.5639], ["C", 0.8354, 0.4999, 0.5628], ["C", 0.9954, 0.8342, 0.5649], ["C", 0.0033, 0.3366, 0.5652], ["Si", 0.166, 0.6664, 0.5236], ["Si", 0.3322, 0.9986, 0.5235], ["Si", 0.1666, 0.1658, 0.5239], ["Si", 0.3336, 0.5002, 0.5233], ["Si", 0.5004, 0.8343, 0.5235], ["Si", 0.5002, 0.3335, 0.5233], ["Si", 0.6661, 0.6661, 0.5235], ["Si", 0.8333, 0.0001, 0.5238], ["Si", 0.6666, 0.1655, 0.5239], ["Si", 0.8342, 0.5001, 0.5236], ["Si", 0.9989, 0.8338, 0.5243], ["Si", 0.0006, 0.3345, 0.5243], ["C", 0.1667, 0.5, 0.5105], ["C", 0.3333, 0.8333, 0.5105], ["C", 0.1667, 1.0, 0.5105], ["C", 0.3333, 0.3333, 0.5105], ["C", 0.5, 0.6667, 0.5105], ["C", 0.5, 0.1667, 0.5105], ["C", 0.6667, 0.5, 0.5105], ["C", 0.8333, 0.8333, 0.5105], ["C", 0.6667, 1.0, 0.5105], ["C", 0.8333, 0.3333, 0.5105], ["C", 0.0, 0.6667, 0.5105], ["C", 0.0, 0.1667, 0.5105], ["Si", 0.1667, 0.5, 0.4707], ["Si", 0.3333, 0.8333, 0.4707], ["Si", 0.1667, 1.0, 0.4707], ["Si", 0.3333, 0.3333, 0.4707], ["Si", 0.5, 0.6667, 0.4707], ["Si", 0.5, 0.1667, 0.4707], ["Si", 0.6667, 0.5, 0.4707], ["Si", 0.8333, 0.8333, 0.4707], ["Si", 0.6667, 1.0, 0.4707], ["Si", 0.8333, 0.3333, 0.4707], ["Si", 0.0, 0.6667, 0.4707], ["Si", 0.0, 0.1667, 0.4707], ["C", 0.1667, 0.6667, 0.4574], ["C", 0.3333, 0.0, 0.4574], ["C", 0.1667, 0.1667, 0.4574], ["C", 0.3333, 0.5, 0.4574], ["C", 0.5, 0.8333, 0.4574], ["C", 0.5, 0.3333, 0.4574], ["C", 0.6667, 0.6667, 0.4574], ["C", 0.8333, 0.0, 0.4574], ["C", 0.6667, 0.1667, 0.4574], ["C", 0.8333, 0.5, 0.4574], ["C", 0.0, 0.8333, 0.4574], ["C", 0.0, 0.3333, 0.4574], ["Si", 0.1667, 0.6667, 0.4177], ["Si", 0.3333, 0.0, 0.4177], ["Si", 0.1667, 0.1667, 0.4177], ["Si", 0.3333, 0.5, 0.4177], ["Si", 0.5, 0.8333, 0.4177], ["Si", 0.5, 0.3333, 0.4177], ["Si", 0.6667, 0.6667, 0.4177], ["Si", 0.8333, 0.0, 0.4177], ["Si", 0.6667, 0.1667, 0.4177], ["Si", 0.8333, 0.5, 0.4177], ["Si", 0.0, 0.8333, 0.4177], ["Si", 0.0, 0.3333, 0.4177], ["C", 1.0, 0.5, 0.4046], ["C", 0.1667, 0.8333, 0.4046], ["C", 0.0, 0.0, 0.4046], ["C", 0.1667, 0.3333, 0.4046], ["C", 0.3333, 0.6667, 0.4046], ["C", 0.3333, 0.1667, 0.4046], ["C", 0.5, 0.5, 0.4046], ["C", 0.6667, 0.8333, 0.4046], ["C", 0.5, 1.0, 0.4046], ["C", 0.6667, 0.3333, 0.4046], ["C", 0.8333, 0.6667, 0.4046], ["C", 0.8333, 0.1667, 0.4046], ["Si", 1.0, 0.5, 0.3647], ["Si", 0.1667, 0.8333, 0.3647], ["Si", 0.0, 0.0, 0.3647], ["Si", 0.1667, 0.3333, 0.3647], ["Si", 0.3333, 0.6667, 0.3647], ["Si", 0.3333, 0.1667, 0.3647], ["Si", 0.5, 0.5, 0.3647], ["Si", 0.6667, 0.8333, 0.3647], ["Si", 0.5, 1.0, 0.3647], ["Si", 0.6667, 0.3333, 0.3647], ["Si", 0.8333, 0.6667, 0.3647], ["Si", 0.8333, 0.1667, 0.3647], ["C", 0.1667, 0.6667, 0.3514], ["C", 0.3333, 0.0, 0.3514], ["C", 0.1667, 0.1667, 0.3514], ["C", 0.3333, 0.5, 0.3514], ["C", 0.5, 0.8333, 0.3514], ["C", 0.5, 0.3333, 0.3514], ["C", 0.6667, 0.6667, 0.3514], ["C", 0.8333, 0.0, 0.3514], ["C", 0.6667, 0.1667, 0.3514], ["C", 0.8333, 0.5, 0.3514], ["C", 0.0, 0.8333, 0.3514], ["C", 0.0, 0.3333, 0.3514], ["H", 0.1667, 0.6667, 0.3289], ["H", 0.3333, 0.0, 0.3289], ["H", 0.1667, 0.1667, 0.3289], ["H", 0.3333, 0.5, 0.3289], ["H", 0.5, 0.8333, 0.3289], ["H", 0.5, 0.3333, 0.3289], ["H", 0.6667, 0.6667, 0.3289], ["H", 0.8333, 0.0, 0.3289], ["H", 0.6667, 0.1667, 0.3289], ["H", 0.8333, 0.5, 0.3289], ["H", 0.0, 0.8333, 0.3289], ["H", 0.0, 0.3333, 0.3289], ["Si", 0.0048, 0.4989, 0.0039], ["Si", 0.1632, 0.8271, 0.9989], ["Si", 1.0, 0.0006, 0.001], ["Si", 0.1649, 0.3299, 0.0021], ["Si", 0.3357, 0.6664, 0.0001], ["Si", 0.3281, 0.1646, 0.0011], ["Si", 0.4923, 0.4964, 0.9988], ["Si", 0.6693, 0.8399, 0.9988], ["Si", 0.5006, 0.0045, 0.9993], ["Si", 0.6592, 0.3286, 0.9996], ["Si", 0.8399, 0.6648, 0.9979], ["Si", 0.8358, 0.1761, 0.0001], ["C", 0.1712, 0.6691, 0.0144], ["C", 0.3307, 0.9974, 0.0121], ["C", 0.1651, 0.1648, 0.0154], ["C", 0.3314, 0.4997, 0.0138], ["C", 0.5008, 0.8363, 0.0122], ["C", 0.4966, 0.3334, 0.0128], ["C", 0.6675, 0.6664, 0.0097], ["C", 0.8342, 0.0047, 0.0126], ["C", 0.6653, 0.167, 0.0134], ["C", 0.8305, 0.4956, 0.0128], ["C", 0.9997, 0.8326, 0.0128], ["C", 0.0018, 0.3325, 0.0152], ["Si", 0.1685, 0.6679, 0.0534], ["Si", 0.3323, 0.9987, 0.0525], ["Si", 0.1663, 0.1662, 0.0539], ["Si", 0.3328, 0.4999, 0.0532], ["Si", 0.5, 0.8342, 0.0525], ["Si", 0.4993, 0.3336, 0.0527], ["Si", 0.6672, 0.6665, 0.0516], ["Si", 0.8334, 0.0011, 0.0526], ["Si", 0.6663, 0.1665, 0.0529], ["Si", 0.8318, 0.4988, 0.0527], ["Si", 0.0001, 0.8331, 0.0526], ["Si", 0.0003, 0.3326, 0.0539], ["C", 0.1667, 0.5, 0.0661], ["C", 0.3333, 0.8333, 0.0661], ["C", 0.1667, 1.0, 0.0661], ["C", 0.3333, 0.3333, 0.0661], ["C", 0.5, 0.6667, 0.0661], ["C", 0.5, 0.1667, 0.0661], ["C", 0.6667, 0.5, 0.0661], ["C", 0.8333, 0.8333, 0.0661], ["C", 0.6667, 1.0, 0.0661], ["C", 0.8333, 0.3333, 0.0661], ["C", 0.0, 0.6667, 0.0661], ["C", 0.0, 0.1667, 0.0661], ["Si", 0.1667, 0.5, 0.106], ["Si", 0.3333, 0.8333, 0.106], ["Si", 0.1667, 1.0, 0.106], ["Si", 0.3333, 0.3333, 0.106], ["Si", 0.5, 0.6667, 0.106], ["Si", 0.5, 0.1667, 0.106], ["Si", 0.6667, 0.5, 0.106], ["Si", 0.8333, 0.8333, 0.106], ["Si", 0.6667, 1.0, 0.106], ["Si", 0.8333, 0.3333, 0.106], ["Si", 0.0, 0.6667, 0.106], ["Si", 0.0, 0.1667, 0.106], ["C", 0.1667, 0.6667, 0.1192], ["C", 0.3333, 0.0, 0.1192], ["C", 0.1667, 0.1667, 0.1192], ["C", 0.3333, 0.5, 0.1192], ["C", 0.5, 0.8333, 0.1192], ["C", 0.5, 0.3333, 0.1192], ["C", 0.6667, 0.6667, 0.1192], ["C", 0.8333, 0.0, 0.1192], ["C", 0.6667, 0.1667, 0.1192], ["C", 0.8333, 0.5, 0.1192], ["C", 0.0, 0.8333, 0.1192], ["C", 0.0, 0.3333, 0.1192], ["Si", 0.1667, 0.6667, 0.159], ["Si", 0.3333, 0.0, 0.159], ["Si", 0.1667, 0.1667, 0.159], ["Si", 0.3333, 0.5, 0.159], ["Si", 0.5, 0.8333, 0.159], ["Si", 0.5, 0.3333, 0.159], ["Si", 0.6667, 0.6667, 0.159], ["Si", 0.8333, 0.0, 0.159], ["Si", 0.6667, 0.1667, 0.159], ["Si", 0.8333, 0.5, 0.159], ["Si", 0.0, 0.8333, 0.159], ["Si", 0.0, 0.3333, 0.159], ["C", 1.0, 0.5, 0.1721], ["C", 0.1667, 0.8333, 0.1721], ["C", 0.0, 0.0, 0.1721], ["C", 0.1667, 0.3333, 0.1721], ["C", 0.3333, 0.6667, 0.1721], ["C", 0.3333, 0.1667, 0.1721], ["C", 0.5, 0.5, 0.1721], ["C", 0.6667, 0.8333, 0.1721], ["C", 0.5, 1.0, 0.1721], ["C", 0.6667, 0.3333, 0.1721], ["C", 0.8333, 0.6667, 0.1721], ["C", 0.8333, 0.1667, 0.1721], ["Si", 1.0, 0.5, 0.2119], ["Si", 0.1667, 0.8333, 0.2119], ["Si", 0.0, 0.0, 0.2119], ["Si", 0.1667, 0.3333, 0.2119], ["Si", 0.3333, 0.6667, 0.2119], ["Si", 0.3333, 0.1667, 0.2119], ["Si", 0.5, 0.5, 0.2119], ["Si", 0.6667, 0.8333, 0.2119], ["Si", 0.5, 1.0, 0.2119], ["Si", 0.6667, 0.3333, 0.2119], ["Si", 0.8333, 0.6667, 0.2119], ["Si", 0.8333, 0.1667, 0.2119], ["C", 0.1667, 0.6667, 0.2252], ["C", 0.3333, 0.0, 0.2252], ["C", 0.1667, 0.1667, 0.2252], ["C", 0.3333, 0.5, 0.2252], ["C", 0.5, 0.8333, 0.2252], ["C", 0.5, 0.3333, 0.2252], ["C", 0.6667, 0.6667, 0.2252], ["C", 0.8333, 0.0, 0.2252], ["C", 0.6667, 0.1667, 0.2252], ["C", 0.8333, 0.5, 0.2252], ["C", 0.0, 0.8333, 0.2252], ["C", 0.0, 0.3333, 0.2252], ["H", 0.1667, 0.6667, 0.2477], ["H", 0.3333, 0.0, 0.2477], ["H", 0.1667, 0.1667, 0.2477], ["H", 0.3333, 0.5, 0.2477], ["H", 0.5, 0.8333, 0.2477], ["H", 0.5, 0.3333, 0.2477], ["H", 0.6667, 0.6667, 0.2477], ["H", 0.8333, 0.0, 0.2477], ["H", 0.6667, 0.1667, 0.2477], ["H", 0.8333, 0.5, 0.2477], ["H", 0.0, 0.8333, 0.2477], ["H", 0.0, 0.3333, 0.2477], ["O", 0.1466, 0.8993, 0.8428], ["O", 0.8046, 0.6843, 0.7028], ["O", 0.7267, 0.7262, 0.6558], ["O", 0.3435, 0.6798, 0.6086], ["Si", 0.075, 0.6769, 0.6331], ["O", 0.0979, 0.5209, 0.822], ["O", 0.0626, 0.9656, 0.738], ["O", 0.4946, 0.4368, 0.7686], ["Si", 0.08, 0.0445, 0.7676], ["O", 0.4709, 0.9923, 0.6114], ["O", 0.0188, 0.0207, 0.9667], ["O", 0.8272, 0.3424, 0.7373], ["O", 0.6778, 0.8672, 0.9654], ["O", 0.203, 0.3369, 0.6102], ["Si", 0.398, 0.4807, 0.8275], ["Sm", 0.8651, 0.9404, 0.7195], ["Sm", 0.6223, 0.4892, 0.7253], ["Si", 0.6691, 0.8332, 0.6432], ["Si", 0.9976, 0.6158, 0.9503], ["Si", 0.8378, 0.6571, 0.8607], ["Si", 0.3294, 0.453, 0.717], ["O", 0.0259, 0.2661, 0.8455], ["Si", 0.4053, 0.0717, 0.6316], ["O", 0.2025, 0.4337, 0.6957], ["Si", 0.5703, 0.1711, 0.9423], ["O", 0.4185, 0.1011, 0.7055], ["O", 0.3563, 0.6653, 0.9651], ["O", 0.986, 0.6858, 0.8752], ["O", 0.1605, 0.9308, 0.9001], ["O", 0.5613, 0.2264, 0.8153], ["O", 0.049, 0.5288, 0.7667], ["O", 0.8472, 0.0247, 0.816], ["O", 0.5003, 0.0266, 0.9644], ["Si", 0.3486, 0.6785, 0.6422], ["O", 0.7193, 0.4894, 0.8575], ["Si", 0.556, 0.1611, 0.6868], ["O", 0.7817, 0.017, 0.8681], ["O", 0.7112, 0.2033, 0.9234], ["O", 0.4618, 0.3795, 0.8358], ["Si", 0.8773, 0.4563, 0.7636], ["O", 0.5574, 0.6696, 0.9272], ["O", 0.7923, 0.5453, 0.7606], ["Si", 0.0489, 0.298, 0.6857], ["O", 0.2424, 0.1788, 0.7708], ["O", 0.2071, 0.6859, 0.6525], ["Si", 0.6452, 0.8448, 0.9317], ["O", 0.7824, 0.7623, 0.873], ["O", 0.0969, 0.7409, 0.797], ["O", 0.8635, 0.4687, 0.9339], ["O", 0.6841, 0.1297, 0.6989], ["O", 0.9912, 0.0272, 0.613], ["O", 0.2589, 0.4223, 0.7489], ["O", 0.4523, 0.1345, 0.9181], ["Sm", 0.2319, 0.1103, 0.6861], ["Si", 0.8438, 0.9265, 0.8847], ["O", 0.8794, 0.6612, 0.9646], ["Si", 0.7988, 0.3018, 0.7048], ["O", 0.8041, 0.9155, 0.9172], ["O", 0.096, 0.4926, 0.878], ["O", 0.7933, 0.9938, 0.6532], ["Si", 0.3395, 0.4009, 0.6318], ["Si", 0.1274, 0.4426, 0.8485], ["O", 0.702, 0.0991, 0.784], ["O", 0.9498, 0.6679, 0.656], ["O", 0.1613, 0.3068, 0.9677], ["O", 0.5476, 0.1721, 0.653], ["Si", 0.408, 0.5738, 0.9441], ["O", 0.8096, 0.3711, 0.7933], ["O", 0.303, 0.1595, 0.9668], ["O", 0.1203, 0.6356, 0.9242], ["Si", 0.1501, 0.825, 0.873], ["O", 0.1668, 0.1687, 0.9214], ["Si", 0.128, 0.4946, 0.9112], ["O", 0.2873, 0.81, 0.8782], ["Si", 0.8011, 0.0204, 0.7835], ["Si", 0.8801, 0.7556, 0.6727], ["O", 0.2826, 0.5094, 0.9201], ["Si", 0.1682, 0.0863, 0.8932], ["Sm", 0.484, 0.6771, 0.7707], ["O", 0.6799, 0.3504, 0.6927], ["O", 0.3803, 0.3362, 0.7113], ["Sm", 0.6629, 0.4618, 0.6397], ["O", 0.0387, 0.9452, 0.7953], ["O", 0.8522, 0.1725, 0.6116], ["O", 0.4543, 0.4808, 0.9648], ["O", 0.4817, 0.6066, 0.7216], ["O", 0.2999, 0.1846, 0.8735], ["O", 0.6266, 0.3037, 0.9654], ["O", 0.8456, 0.2179, 0.9669], ["Si", 0.1615, 0.1646, 0.9547], ["O", 0.1409, 0.8116, 0.611], ["O", 0.045, 0.2298, 0.6544], ["Sm", 0.5207, 0.2521, 0.8665], ["O", 0.3376, 0.5272, 0.6501], ["O", 0.4878, 0.4844, 0.6109], ["O", 0.3759, 0.3105, 0.6537], ["O", 0.5381, 0.622, 0.8135], ["O", 0.6699, 0.3278, 0.6089], ["O", 0.9388, 0.3636, 0.6854], ["Sm", 0.6639, 0.4862, 0.808], ["Si", 0.3179, 0.3506, 0.7721], ["O", 0.2836, 0.4074, 0.8008], ["O", 0.1493, 0.7928, 0.9643], ["O", 0.3573, 0.159, 0.6095], ["O", 0.0134, 0.0266, 0.8776], ["O", 0.988, 0.9226, 0.679], ["O", 0.7598, 0.1973, 0.837], ["O", 0.0049, 0.3369, 0.9222], ["O", 0.9564, 0.0984, 0.7659], ["O", 0.8782, 0.709, 0.8265], ["O", 0.5096, 0.7974, 0.6545], ["Si", 0.0439, 0.8285, 0.8158], ["O", 0.0086, 0.5306, 0.613], ["Si", 0.9262, 0.1085, 0.6327], ["Si", 0.1474, 0.6224, 0.7939], ["Si", 0.8634, 0.1282, 0.8428], ["O", 0.8035, 0.6365, 0.61], ["O", 0.5453, 0.9012, 0.9194], ["O", 0.2992, 0.4974, 0.8506], ["Sm", 0.3315, 0.8743, 0.9251], ["Si", 0.863, 0.3159, 0.9385], ["O", 0.2784, 0.9902, 0.6536], ["Si", 0.6978, 0.2117, 0.8069], ["O", 0.7119, 0.8734, 0.7649], ["O", 0.6639, 0.8268, 0.6097], ["O", 0.0033, 0.1669, 0.7069], ["O", 0.0304, 0.5085, 0.9705], ["O", 0.3143, 0.7026, 0.7865]]}, "definitions": "The barrier for holes is the channel's valence edge less the insulator's, and that for electrons is the insulator's conduction edge less the channel's. By our own rule, the glass's valence edge passes over one filled level for every 20 anions, which in oxides usually puts it 0.2 to 0.7 eV under the highest, and with nitrogen can put it further. Its conduction edge passes over up to as many empty levels that are spread over fewer than ten atoms.", "run_times": ["r²SCAN and HSE06 on the channel's crystal in our DFT code (8 atoms): 8 s on 16 vCPUs (Intel Xeon).", "melt, quench and vibrations of the glass with PET-MAD, 6 runs (116 atoms): 2,537 to 2,732 s each on 4 vCPUs (AMD EPYC).", "r²SCAN relaxation of the glass in our DFT code, 6 runs (116 atoms): 136 to 487 s each on 16 vCPUs (AMD EPYC, Intel Xeon).", "levels of the glass in our DFT code, once with HSE06 and twice with dielectric-dependent PBE0, 6 runs (116 atoms): 236 to 790 s each on 16 vCPUs (AMD EPYC, Intel Xeon).", "melt and quench of the insulator on the channel with PET-MAD, 10 runs (296 atoms): 778 to 2,028 s each on 16 vCPUs (AMD EPYC, Intel Xeon).", "r²SCAN relaxation of the stack in our DFT code, 10 runs (392 atoms): 199 to 335 s each on 16 vCPUs (AMD EPYC, Intel Xeon)."]}